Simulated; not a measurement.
{"formula": "Ag2Nb4O11", "space_group": "Cc", "property": "surface energy and band edges", "of": {"face": "(1 0 0)", "terminations": ["Ag, with O at 0.26 Å beneath it as cut", "O, with NbO at 0.80 Å beneath it as cut"]}, "method": {"name": "r²SCAN on a slab", "program": "dft"}, "notes": ["The slab's two sides differ, so its energy and stress are their means, and any pair of numbers is in the order of the terminations.", "The slab is bare and stoichiometric. A learned potential (PET-OMat) chose its cut.", "The remaining notes are on the crystal's structure and ground state.", "r²SCAN puts Cu's and Ag's filled d levels too high, so such a compound's gap is typically 0.8 to 1.5 eV too narrow, and can close."], "caution": "Some of these results are doubtful; see the notes after them.", "structure": {"cell": {"a": 11.048, "b": 6.106, "c": 12.822, "beta": 105.65}, "sites": [["Ag", "4a", 0, 0.2367, 0], ["Ag", "4a", 0.1588, 0.261, 0.4807], ["Nb", "4a", 0.0746, 0.3765, 0.7466], ["Nb", "4a", 0.2464, 0.0732, 0.2343], ["Nb", "4a", 0.3349, 0.2384, 0.9938], ["Nb", "4a", 0.3915, 0.4244, 0.7357], ["O", "4a", -0.0094, 0.3656, 0.5728], ["O", "4a", 0.0692, 0.019, 0.7362], ["O", "4a", 0.1474, 0.3645, 0.8943], ["O", "4a", 0.1831, 0.3617, 0.231], ["O", "4a", 0.2315, 0.087, 0.0744], ["O", "4a", 0.2259, 0.2558, 0.7044], ["O", "4a", 0.3022, 0.0071, 0.3871], ["O", "4a", 0.3385, 0.4896, 0.5774], ["O", "4a", 0.4087, 0.2452, 0.2587], ["O", "4a", 0.3999, 0.4142, 0.8885], ["O", "4a", 0.4534, 0.1353, 0.7358]], "relaxed_in": "r²SCAN", "starting_structure": "a measured one from the Crystallography Open Database", "slab": {"atoms": 102, "thickness_A": 16.0, "surface_cell": {"a": 6.11, "b": 12.82, "gamma": 90.0}}}, "values": {"mean_surface_energy_J_per_m2": null, "ionisation_energy_eV": null, "electron_affinity_eV": null}, "ground_state": {"method": "r²SCAN", "program": "dft", "energy_above_hull_meV_per_atom": 4, "magnetic_order": "none"}, "notes_on_the_results": {"notes": ["As cut, the slab has an electric field inside, from a polar cut or from charge that passes between its sides, and it wasn't relaxed. Another termination of this face needn't have one. Such a field tilts a slab's levels, and makes its energy depend on its thickness. So its figures are unreliable, and none is given as a value.", "The cut breaks 10.2 Nb–O (2.03 to 2.26 Å) and 7.7 Ag–O (2.53 to 2.64 Å) bonds per nm², besides 2.6 Ag–O (2.98 Å) contacts, for the two new faces together."], "on_the_method": {"known_error": "None applies, since it gives no value."}}, "run_times": {"this_property": ["The learned potential PET-OMat, first guess at the structure, which DFT may not use (34 atoms): 19 s on 4 vCPUs (AMD EPYC).", "The learned potential PET-OMat, screening and relaxations of candidate slabs, 7 runs: from 2.5 min (at most 128 atoms, 1 face) to 13 min (at most 128 atoms, 12 faces) on 16 vCPUs (AMD EPYC), summing to 34 min.", "r²SCAN single point, 29 runs: from 17 s (34 atoms, 40 k-points) to 14 min (170 atoms, 36 k-points, cell with vacuum) on 16 vCPUs (AMD EPYC), summing to 98 min.", "r²SCAN single point with band energies (34 atoms, 24 k-points, bands at 1 k-point): 27 s on 4 vCPUs (AMD EPYC).", "HSE06 single point with band energies (34 atoms, 24 k-points, bands at 3 k-points): 69 s on 16 vCPUs (AMD EPYC).", "Together these used 35 vCPU-hours.", "These runs were for 11 cuts of its faces together."]}}